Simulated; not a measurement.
{"formula": "CaRh2P2", "space_group": "P-3m1", "property": "optical response and colour of a metal", "method": {"name": "r²SCAN", "program": "dft", "known_error": "In our tests on 21 metals, its reflectance near 633 nm missed the measured one by 4 percentage points in the median, but by 19 to 28 in copper, TiN and AuAl₂, and in an earlier test by 38 in VN."}, "notes": ["The spectrum is that of independent particles, without local fields or spin–orbit coupling. The free electrons' damping isn't calculated, but taken as 0.1 eV. The transitions between bands are smeared by 0.1 eV, and their lifetimes, which would smooth peaks and dips, are left out.", "A reflectance is a flat surface's at normal incidence, and the colour is that of its mirror reflection in daylight. They and ε are means over polarisations. The film is free-standing and has that mean ε, and the sunlight is AM1.5G. The sphere is far smaller than the wavelength, and a value for a range is a mean over photon energy. The dip is the lowest clear local minimum from 390 to 750 nm, and its place is only rough.", "The lowest plasmon is taken as the first energy at which ε₁ rises through zero with an ε₂ under 2, or under 5 if that zero is sharp. The strongest peak of energy loss can lie far higher. Over 8 eV ε₁ often grazes zero, so the plasmon can be many eV wide, and another zero could have counted. Its energy hasn't been tested against measurement."], "values": {"unscreened_plasma_energy_of_free_electrons_eV": 5.3, "least_unscreened_plasma_energy_over_polarisations_eV": 3.43, "polarisation_of_plasmon_and_onset": "across c", "lowest_plasmon_eV": 18.89, "interband_onset_eV": null, "reflectance_percent": {"450 nm": 52, "550 nm": 46, "633 nm": 44, "650 nm": 43}, "permittivity_at_633_nm": {"ε1": 3.0, "ε2": 13}, "dip_in_reflectance": {"wavelength_nm": 720, "reflectance_percent": 38}, "interband_ε2": {"0.5 eV": 29, "0.75 eV": 20, "1 eV": 21, "1.25 eV": 6.3, "1.5 eV": 7.3, "2 eV": 13, "3 eV": 9.2, "5 eV": 4.6}, "colour_CIELAB": {"L*": 73, "a*": -1, "b*": -6, "C*": 6}, "sunlight_absorbed_by_an_opaque_piece_percent": 45, "daylight_through_a_10_nm_film_percent": 30, "width_of_hyperbolic_range_eV": 0.0, "absorption_of_a_small_sphere_in_water_um2_per_um3": {"400 to 700 nm": 17, "700 to 1350 nm": 10}, "mean_interband_ε2_from_800_to_2500_nm": 16}, "structure": {"cell": {"a": 3.898, "c": 6.681}, "sites": [["Ca", "1a", 0, 0, 0], ["Rh", "2d", "1/3", "2/3", 0.3659], ["P", "2d", "1/3", "2/3", 0.7159]], "relaxed_in": "r²SCAN", "starting_structure": "a calculated one from the Open Quantum Materials Database"}, "ground_state": {"method": "r²SCAN", "program": "dft", "energy_above_hull_meV_per_atom": 49, "magnetic_order": "none"}, "notes_on_the_results": {"notes": ["The free electrons' plasma energy is 5.30 eV (6.0 across c and 3.4 along c). The plasmon is given for light polarised across c, where the crystal conducts best. That polarisation's ε₁ first rises through zero at 1.71 eV, but with an ε₂ of 12 that is too damped to count as a plasmon. The lowest zero that is sharp, or has little loss, is the plasmon at 18.89 eV. By axis, the lowest plasmons are: none under 8 eV (a zero at 1.71 eV is too damped) across c and 1.31 eV along c.", "Up to 8 eV, the mean ε₂ of the transitions between bands has local peaks of 15 at 2.4 eV and 7.3 at 5.8 eV. For light polarised across c, the ε₂ of the transitions between bands is already over 1 at 0.3 eV, the lowest energy that is looked at, so no onset is given. A clear window, in which it stays under 1 just above the plasmon, is looked for only where the plasmon lies under 5 eV.", "At 633 nm, by axis, ε is 0.71 + 16i across c and 7.5 + 8.3i along c. Depending on the polarisation, it reflects 49% across c and 33% along c, a contrast of 16 points.", "Between 0.5 and 5 eV, a small sphere of it in water absorbs with its most prominent peak at 4.04 eV, where its cross-section for each volume is 63 μm² per μm³ and ε is −1.7 + 4.5i for the polarisation that absorbs most. The sphere's plasmon needs ε₁ near −3.5 and a small ε₂.", "From 2.29 eV to 4.35 eV, ε₁ is negative for one polarisation and positive for another, and that is the widest of several such stretches. But to count as hyperbolic it has to be larger in size than ε₂ in both, and no such range is 0.05 eV wide. Within that stretch it comes nearest at 2.72 eV, where ε is −8.1 + 12i across c and 6.4 + 7.6i along c.", "The remaining notes are on the crystal's structure and ground state.", "The crystal lies 49 meV per atom above another structure of this formula, one built by analogy with a form of CaIr₂P₂, in space group P3_221."]}, "run_times": {"this_property": ["r²SCAN single point with independent-particle optics (5 atoms, 847 k-points, 71 bands, k·p interpolation between the k-points): 1.9 min on 4 vCPUs (Intel Xeon)."]}}